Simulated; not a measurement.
{"formula": "MnCu2Zn6", "space_group": "C2/m", "property": "magnetic ground state among collinear orders", "method": {"name": "r²SCAN", "program": "dft", "known_error": "On metals of V to Ni other than oxides and halides in our tests, it told rightly whether a magnet has a net moment or is an antiferromagnet in 82 of 96, made strong magnets' net moments 14% too large on average, and gave moments to 13 of 22 that have no magnetic order. Its competing phases and elements may have used any of our builds. Put on one zero, their energies agreed within 0.13 meV per atom in nine of ten, but about one magnetic run in fifty ended in another state."}, "notes": ["The moments are spins alone, and a site's is that within a sphere whose radius is about 0.4 of its atom's shortest bond.", "Plain r²SCAN's moments in the antiferromagnetic metals that we tested were about right where the measured ones are large, but 1 to 2 μB too high where those are about 2 μB or less. Plain r²SCAN also gives moments, small or large, to many metals that have no magnetic order."], "caution": "Some of these results are doubtful; see the notes after them.", "structure": {"cell": {"a": 11.185, "b": 3.79, "c": 5.973, "beta": 108.3}, "sites": [["Mn", "2a", 0, 0, 0], ["Cu", "4i", 0.4425, 0, 0.6663], ["Zn", "4i", 0.1064, 0, 0.6583], ["Zn", "4i", 0.2201, 0, 0.3368], ["Zn", "4i", 0.3353, 0, 1.0039]], "relaxed_in": "r²SCAN", "starting_structure": "a calculated one from the Alexandria database"}, "values": {"magnetic_order": "antiferromagnetic", "kind_of_order_is_decided_in_this_method": true, "net_moment_μB_per_formula_unit": 0.0, "site_moments_μB": {"Mn": [3.7, -3.7]}, "list_of_orders": [{"order": "the ground state's order (spins opposed in none of the Mn–Mn pairs at 3.78 Å, all at 5.94 Å and none at 5.98 Å)", "energy_meV_per_magnetic_atom": -17.1}, {"order": "parallel spins", "energy_meV_per_magnetic_atom": 0}, {"order": "spins opposed in all of the Mn–Mn pairs at 3.78 Å, all at 5.94 Å and half at 5.98 Å", "energy_meV_per_magnetic_atom": 30}, {"order": "spins opposed in all of the Mn–Mn pairs at 3.78 Å, none at 5.94 Å and half at 5.98 Å", "energy_meV_per_magnetic_atom": 34}]}, "ground_state": {"method": "r²SCAN", "program": "dft", "energy_above_hull_meV_per_atom": 64}, "notes_on_the_results": {"notes": ["By their coarse meshes of k-points, the list's energies can be several meV off.", "The crystal's relaxation moved far from the starting structure.", "Spins are parallel out to 5.91 Å, and opposed in all of the Mn–Mn pairs at 5.97 Å and in all at 7.04 Å. The spins form alternating (001) layers, 5.7 Å apart.", "This is the lowest state found from ten collinear starts. The list's distances and energies, per Mn, are from rougher runs with fewer k-points, on the structure relaxed from parallel spins. With the two compared states relaxed and with the full k-points, this state lies 17.9 meV per Mn below parallel spins. The list leaves out further states, from +51 up."]}}